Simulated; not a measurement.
{"molecule": "Si(NEt2)2", "what": "The cross section and rate for the ionisation of bis(diethylamido)silicon by electrons, with its polarisability, in the gas", "formula": "C8H20N2Si", "ligands": {"NEt2": "diethylamido"}, "about": "Each species is calculated as one molecule in vacuum, in its lowest form found. Molecules are chosen to fill series, and some have never been made.", "series": ["The ions of M(NEt2)2, in the gas", "The ions of Si(NEt2)X, in the gas", "The ions of SiX2, in the gas", "The ions of SiHₙ(NEt2)2, in the gas", "The ions of SiH₂₋ₙ(NEt2)ₙ, in the gas", "The ions of SiMe₂₋ₙ(NEt2)ₙ, in the gas"], "method": {"structure": "The lowest form found of the neutral, a singlet, from starts that the learned potential OrbMol-v2 proposed. It was relaxed in ωB97X-D3(BJ), in PySCF.", "cross_section": "The binary-encounter-Bethe (BEB) model of Kim and Rudd (Phys. Rev. A 50, 3954), a formula with no fitted constant, on the binding and kinetic energies of Hartree–Fock orbitals from PySCF 2.15.1. Those are in def2-TZVP. The level with the largest share (89%) of the orbital that ωB97X-D3(BJ)'s ion lacks is moved to ωB97M-V's vertical ionisation energy, as is any that lies above that, and the others keep Hartree–Fock's energies, which are often too deep. The rates depend strongly on those levels, so they're rougher than the peak. It's the total over all the ions that a collision gives, but leaves out excitation followed by autoionisation. Orbitals of like energies are listed together. Atoms beyond Ne have that basis uncontracted, and SBKJC core potentials, after Huo and Kim (Chem. Phys. Lett. 319, 576). Ionisation from those cores is left out.", "on_G₀W₀'s_levels": "The same sum, on ωB97X-D3(BJ)'s orbitals in that basis, with their binding energies from PySCF's G₀W₀ (density-fitted, by analytic continuation), and with no level moved. Each estimates a band of the photoelectron spectrum, without spin–orbit coupling, though beyond about 20 eV a real band often breaks up into satellites. Levels that DFT puts deeper than 40 eV only keep DFT's energies, and are marked so. A level's make-up is Löwdin's, in the free atoms' orbitals.", "dipole_and_polarisability": "ωB97M-V without its VV10 term, in PySCF, with all electrons in x2c-TZVPPall and diffuse functions. The polarisability is the electronic part alone, from the dipole in small static fields."}, "checks_against_measurements": ["On 13 measured peak cross sections of main-group molecules (etchants, CO2 and halides of Si, Ga, Ge and Sn), BEB on Hartree–Fock's levels is off by a mean of 1.54 Å² (20.6%), and it misses the limits that were set beforehand (20% in values, 50% in their differences, and 85% of those with the right sign). Its mean signed error is -9.8%, and its largest is 3.71 Å². Its differences between related molecules are 38% off, and 10 of the 11 that are clearly not zero have the right sign. On those 13, BEB on G₀W₀'s levels is off by 22.7%, and misses the limits too. On 7 more (alcohols, oxides of nitrogen and C2H2), which are too few to judge, the two are off by 12.5% and 20.6%, or 16.1% and 19.5% with a rough value for SiMe4.", "The rates, and the cross sections away from the peak, aren't checked.", "On 240 measured photoelectron bands up to 20 eV, of 50 small closed-shell molecules with no metal (matched in order), G₀W₀ is off by a mean of 0.24 eV (1.6%) and at most 1.0 eV, which passes the limit of 3% that was set beforehand. On 58 measured first bands of closed shells, many with heavy atoms, G₀W₀ is off by a mean of 0.15 eV (1.3%) and at most 0.5 eV, which passes the limit of 3% that was set beforehand. Radicals' aren't checked.", "On 16 measured polarisabilities (of hydrides, halides, three metallocenes and OsO4), ωB97M-V is off by a mean of 0.31 Å³ (3.6%), which passes the limit of 6% that was set beforehand, as do its trends. It had no case like this one, so this counts as unchecked."], "vertical_ionisation_energy_eV": {"ωB97M-V": 7.53, "PBE0-D3(BJ)": 7.26, "r²SCAN-D4": 7.09, "B2GP-PLYP-D3(BJ)": 7.4}, "Hartree–Fock_orbitals_[binding_eV,kinetic_eV,electrons]": [[8.1, 24.0, 2, "moved to the ionisation energy"], [9.6, 38.3, 2], [10.2, 37.7, 2], [12.3, 37.6, 2], [13.0, 31.5, 4], [13.0, 33.2, 2], [13.8, 31.5, 4], [13.9, 29.1, 2], [14.0, 32.4, 2], [14.3, 29.2, 2], [14.7, 27.4, 2], [15.3, 31.1, 4], [15.6, 30.7, 6], [16.3, 25.8, 2], [17.4, 27.3, 4], [18.0, 27.0, 2], [19.1, 27.3, 2], [21.0, 37.6, 2], [21.6, 35.0, 2], [23.5, 34.8, 4], [26.4, 37.8, 4], [27.8, 36.5, 4], [32.6, 45.0, 4], [305.7, 435.9, 16], [422.7, 601.9, 4]], "BEB_cross_section_Å²": {"8 eV": 0.145, "10 eV": 0.832, "12 eV": 1.86, "15 eV": 4.13, "20 eV": 10.2, "30 eV": 19.4, "50 eV": 27.2, "70 eV": 28.8, "100 eV": 28.0, "200 eV": 22.1, "500 eV": 12.9, "1000 eV": 7.78}, "its_peak": {"eV": 74, "Å²": 28.8}, "BEB_rate_coefficient_for_Maxwellian_electrons_m³_per_s": {"kT = 2 eV": {"value": 1.1e-15, "with_the_methods'_highest_and_lowest_ionisation_energies": [1.1e-15, 1.4e-15]}, "kT = 3 eV": {"value": 6.9e-15, "with_the_methods'_highest_and_lowest_ionisation_energies": [6.9e-15, 7.8e-15]}, "kT = 5 eV": {"value": 4e-14, "with_the_methods'_highest_and_lowest_ionisation_energies": [4e-14, 4.2e-14]}, "kT = 10 eV": {"value": 2e-13, "with_the_methods'_highest_and_lowest_ionisation_energies": [2e-13, 2e-13]}}, "on_G₀W₀'s_levels": {"G₀W₀_levels_[binding_eV,kinetic_eV,electrons,make-up]": [[7.7, 30.8, 2, "34% N 2p, 26% Si 3s"], [8.7, 35.3, 2, "49% N 2p"], [9.2, 37.4, 2, "55% N 2p"], [11.4, 38.6, 2, "39% C 2p, 29% H 1s"], [12.2, 33.7, 2, "51% C 2p, 38% H 1s"], [12.3, 31.9, 4, "50% C 2p, 42% H 1s"], [12.8, 33.2, 2, "60% C 2p, 29% H 1s"], [13.0, 32.1, 4, "64% C 2p, 28% H 1s"], [13.1, 29.9, 2, "51% C 2p, 40% H 1s"], [13.5, 29.9, 2, "55% C 2p, 36% H 1s"], [13.9, 28.2, 2, "53% C 2p, 37% H 1s"], [14.2, 31.1, 4, "66% C 2p, 22% H 1s"], [14.5, 31.7, 6, "59% C 2p, 21% H 1s"], [15.2, 26.2, 2, "55% C 2p, 27% H 1s"], [16.0, 27.9, 4, "56% C 2p, 21% H 1s"], [16.4, 27.2, 2, "52% C 2p, 20% N 2p"], [17.4, 27.8, 2, "43% C 2p, 24% N 2p"], [18.8, 38.5, 2, "32% H 1s, 28% C 2p"], [19.2, 35.3, 2, "26% H 1s, 25% C 2s"], [20.9, 35.8, 4, "36% C 2s, 31% H 1s"], [23.1, 38.8, 4, "41% C 2s, 26% H 1s"], [24.2, 37.5, 4, "57% C 2s, 26% H 1s"], [27.5, 45.5, 4, "41% N 2s, 28% C 2s"], [279.7, 435.5, 16, "99% C 1s", "DFT's"], [391.7, 601.4, 4, "100% N 1s", "DFT's"]], "BEB_cross_section_Å²": {"8 eV": 0.0637, "10 eV": 0.907, "12 eV": 2.07, "15 eV": 5.29, "20 eV": 12.5, "30 eV": 22.9, "50 eV": 31.0, "70 eV": 32.5, "100 eV": 31.3, "200 eV": 24.5, "500 eV": 14.2, "1000 eV": 8.54}, "its_peak": {"eV": 71, "Å²": 32.5}, "BEB_rate_coefficient_for_Maxwellian_electrons_m³_per_s": {"kT = 2 eV": 1.2e-15, "kT = 3 eV": 8.2e-15, "kT = 5 eV": 4.8e-14, "kT = 10 eV": 2.3e-13}, "agreement": "Its first level, at 7.74 eV, is 3% above ωB97M-V's vertical ionisation energy. Its peak is 13% above that on Hartree–Fock's levels, and its rate at kT = 3 eV is 18% above theirs."}, "in_ωB97M-V": {"dipole_moment_D": 1.91, "mean_polarisability_Å³": 22.4}, "atoms_in_ωB97X-D3(BJ)_Å": "Si 0.000 0.000 0.000; C -0.213 2.883 2.736; C -0.174 1.370 2.522; N 0.557 0.955 1.329; C 1.901 1.512 1.177; C 2.887 1.013 2.231; H 0.773 3.300 2.992; H -0.895 3.122 3.568; H -0.579 3.395 1.832; H -1.206 1.011 2.417; H 0.238 0.886 3.429; H 1.868 2.616 1.187; H 2.264 1.226 0.175; H 2.587 1.318 3.247; H 2.948 -0.086 2.212; H 3.894 1.421 2.046; C -2.794 -1.269 2.594; C -1.422 -1.534 1.976; N -1.259 -1.007 0.624; C -2.131 -1.604 -0.391; C -2.023 -3.123 -0.513; H -3.595 -1.779 2.038; H -3.027 -0.193 2.603; H -2.826 -1.638 3.632; H -1.236 -2.623 1.970; H -0.632 -1.107 2.607; H -3.182 -1.317 -0.207; H -1.861 -1.147 -1.358; H -2.400 -3.645 0.380; H -0.975 -3.424 -0.670; H -2.615 -3.475 -1.373", "run_times": ["ωB97X-D3(BJ) relaxations of a neutral species, with its vibrations, and its single points in four functionals and with spin–orbit coupling, and its ions at that structure, its Hartree–Fock orbitals and its dipole in small fields, in PySCF (31 atoms): 1,583 s on 16 vCPUs (AMD EPYC).", "ωB97X-D3(BJ) single points of a neutral and its cation, with the neutral's Hartree–Fock orbitals and G0W0 levels, in PySCF (31 atoms): 421 s on 16 vCPUs (AMD EPYC)."]}